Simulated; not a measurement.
{"formula": "Sc4SiTe2S", "space_group": "P2/m", "property": "band gap", "method": {"name": "HSE06, without phonons or spin–orbit coupling, but for the values that name the coupling", "program": "dft", "known_error": "In our tests HSE06 closed several narrow gaps, of up to 0.3 eV, and an optical one of 0.75 eV. A zero can also be false where the real crystal has a lower symmetry."}, "notes": ["The calculation keeps the crystal's symmetry, so it could miss a gap that needs orbitals or charges to order, or atoms to pair."], "structure": {"cell": {"a": 6.808, "b": 3.929, "c": 7.02, "beta": 108.88}, "sites": [["Sc", "2m", 0.2613, 0, 0.7926], ["Sc", "2n", 0.2348, 0.5, 0.2122], ["Si", "1a", 0, 0, 0], ["Te", "1f", 0, 0.5, 0.5], ["Te", "1g", 0.5, 0, 0.5], ["S", "1e", 0.5, 0.5, 0]], "relaxed_in": "r²SCAN", "starting_structure": "a calculated one from the Alexandria database"}, "values": {"band_gap_eV": 0.0, "band_gap_with_spin_orbit_eV": 0.0}, "ground_state": {"method": "r²SCAN", "program": "dft", "energy_above_hull_meV_per_atom": 20, "band_gap_eV": 0.0, "band_gap_with_spin_orbit_eV": 0.0, "magnetic_order": "none"}, "notes_on_the_results": {"notes": ["When HSE06 is made self-consistent with spin–orbit coupling, there is still no gap."]}, "run_times": {"this_property": ["HSE06 single point with band energies (8 atoms, 96 k-points, bands at 9 k-points): 21 s on 16 vCPUs (AMD EPYC).", "r²SCAN+SOC single point with band energies (8 atoms, 144 k-points, with a search for the band edges over many further k-points): 15 s on 16 vCPUs (AMD EPYC).", "HSE06+SOC single point with band energies (8 atoms, 96 k-points, bands at 1 k-point): 2.2 min on 16 vCPUs (AMD EPYC).", "Together these used 45 vCPU-minutes."]}}